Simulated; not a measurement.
{"formula": "SnSO4", "space_group": "P-1", "property": "spin–orbit splittings at the band edges", "method": {"name": "r²SCAN with spin–orbit coupling", "program": "dft", "known_error": "In our tests on 11 semiconductors with no atom heavier than tellurium, r²SCAN's split-off energies were typically 5% under the measured ones (in Carrier and Wei, arXiv:cond-mat/0403409), while its gaps are usually too narrow, and its spin splittings have had only one test against measurement (Sakano et al., arXiv:1205.3005)."}, "notes": ["The bands, and so the gap, were made self-consistent with spin–orbit coupling, with no atom moved.", "The crystal has an inversion, which with time reversal keeps every level twofold, so no band's spins are split.", "Coordinates of k are in the reciprocal axes of the conventional cell.", "The remaining notes are on the crystal's structure and ground state.", "A crystal with this formula and space group has been made, but this one began from another, predicted structure, and needn't have the same arrangement of atoms.", "The gap in r²SCAN+rVV10 is typically 20 to 30% too narrow, by our tests."], "values": {"r²SCAN_gap_without_the_coupling_eV": 4.18, "r²SCAN_gap_with_the_coupling_eV": 4.14, "valence_top_at": "zone-boundary point k = (0, 0.5, 0.5)", "conduction_bottom_at": "zone-boundary point k = (0.5, 0, 0.5)", "valence_spin_splitting_meV": 0, "valence_spin_splitting_coefficient_α_eV_Å": 0, "conduction_spin_splitting_meV": 0, "conduction_spin_splitting_coefficient_α_eV_Å": 0}, "structure": {"cell": {"a": 4.742, "b": 5.231, "c": 6.97, "alpha": 89.58, "beta": 83.99, "gamma": 86.05}, "sites": [["Sn", "2i", 0.2412, 0.33, 0.2451], ["S", "2i", 0.2562, 0.1203, 0.7408], ["O", "2i", 0.2041, 0.303, 0.5832], ["O", "2i", 0.1168, 0.2315, 0.9213], ["O", "2i", 0.152, 0.8651, 0.6995], ["O", "2i", 0.4318, 0.9258, 0.2492]], "relaxed_in": "r²SCAN+rVV10", "starting_structure": "a calculated one from the Alexandria database"}, "ground_state": {"method": "r²SCAN+rVV10", "program": "dft", "energy_above_hull_meV_per_atom": 63, "magnetic_order": "none"}, "notes_on_the_results": {"notes": ["Without the coupling, neither edge is a threefold level that lies clear of the other bands, so no split-off energy is given.", "The remaining notes are on the crystal's structure and ground state.", "Another structure of this formula, a measured one (COD 2106908) in space group Pnma, lies 9 meV per atom below the crystal."]}, "run_times": {"this_property": ["r²SCAN single point (12 atoms, 60 k-points): 9 s on 4 vCPUs (AMD EPYC).", "r²SCAN single point (12 atoms, 224 k-points): 7 s on 16 vCPUs (AMD EPYC).", "r²SCAN single point with band energies (12 atoms, 60 k-points, bands at 195 k-points): 8 s on 16 vCPUs (AMD EPYC).", "r²SCAN single point with band energies, 2 runs (12 atoms, 60 k-points): 9 s (bands at 15 k-points) and 12 s (bands at 45 k-points) on 4 vCPUs (AMD EPYC).", "r²SCAN+SOC single point with band energies (12 atoms, 60 k-points, with a search for the band edges over many further k-points): 12 s on 16 vCPUs (AMD EPYC).", "Together these used 9.2 vCPU-minutes."]}}